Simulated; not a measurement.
{"material": "amorphous SiO₂/largely crystalline HfO₂ with an oxide layer of 75% Zr and 25% Y", "family": "dipole layers between amorphous silica and largely crystalline hafnia", "design": {"dopant": "Y", "codopant": "Zr", "share": 75}, "added_cations_1e14_per_cm2": {"Y": 1.81, "Zr": 5.44}, "method": "Learned potentials made this structure. NEP89 quenched the two films, and PET-MAD relaxed them, and then, with every mass set to 25 u, melted the middle of the stack at 5000 K, held it at 3200 K for 4.5 ps, cooled it to 1400 K in 9 ps and then to 100 K, and relaxed it. r²SCAN at 500 eV (PAW, Γ point, dipole correction) then relaxed it for up to 12 steps, towards 0.12 eV/Å. Atoms tagged 0 stayed where the potentials put them, and those tagged 2 moved as one body. The undoped stacks' and crystalline oxides' values were calculated beforehand in the DFT code, with the same PAW files. A threshold shift is the vacuum step of a blank, which is the same stack with a layer of HfO₂, less this stack's.", "check_against_measurements": "This method missed its check: for six elements, differences between mean shifts were 0.32 V off, where 0.25 was allowed and predicting no change gives 0.44. That supports a large change's direction, and not its size. The other quantities are unchecked. Measured with Y alone, in other stacks: −0.14 V for 0.1 nm of its oxide, and −0.22 V for 0.7 nm (Zheng et al., IEEE Transactions on Electron Devices, 2022). No measured shift was compared for Zr.", "limits": "There is no silicon channel, gate metal or fixed charge, and the layer was put at the interface by hand. The potentials have no explicit long-range electrostatics. PET-MAD's energies favour large dipoles more than r²SCAN's do, so it probably exaggerates differences between layers. The slab's free faces can set its gap. The melt's height is fixed by an assumed volume for each oxide, which the added thickness mostly repeats.", "note": "This is one small glass. Its step scatters from glass to glass by 0.6 to 1.2 V, depending on the layer, so only the mean of many is a prediction. A state's shares are as the DFT code divides it among the atoms, and another division would give other shares.", "zero_of_the_shifts": "The blank only adds HfO₂ to HfO₂, which should shift nothing, yet its vacuum step lies 0.26 ± 0.05 V from that of the stack with no layer, for an unknown cause. So the zero of these shifts is unsure by about that much, and those from the blank were mostly more negative than the measured ones. This layer's mean shift is negative from the blank and positive from the stack with no layer, so the calculation doesn't show which way it moves a threshold.", "threshold_shift_of_all_cells_V": {"mean": -0.12, "standard_error": 0.061, "cells": 127, "mean_from_the_stack_with_no_layer": 0.141}, "r2SCAN": {"vacuum_step_hafnia_less_silica_eV": -2.173, "slab_gap_eV": 2.544, "highest_filled_state_shares": {"O": 0.92, "Si": 0.07, "Hf": 0.0, "Zr": 0.0, "Y": 0.0}, "lowest_empty_state_shares": {"O": 0.34, "Si": 0.01, "Hf": 0.08, "Zr": 0.57, "Y": 0.0}, "threshold_shift_V": 0.672, "largest_force_left_eV_per_angstrom": 0.119, "dopants": {"Y": {"effective_coordination_number": 5.88, "oxygen_bond_angstrom": 2.304, "share_of_its_oxygens_on_Si": 0.46, "share_of_its_oxygens_on_Hf": 0.46}, "Zr": {"effective_coordination_number": 4.43, "oxygen_bond_angstrom": 2.037, "share_of_its_oxygens_on_Si": 0.4, "share_of_its_oxygens_on_Hf": 0.56}}, "Si_O_Si_bridges": 41, "oxygens_on_one_Si": 14, "O_O_bonds": 0}, "structure_from_the_learned_potentials": {"cell_angstrom": [10.5, 10.5, 29.0], "elements": "O Si O O O O Si O O O Si O O O Si O O Si O Si O Si O O O Si O Si Si O Si Si O O O O Si O O O O O Si O O O O O Si Si Si Si O O O O O O O O Si O O Si Si Si O O Si O Si O O Hf O Hf Hf Hf Hf O Hf O Hf Hf O O Hf O Hf O Hf O Hf O O Hf O O O Hf O Hf O O O O O O O O O O Hf O O O O O O O O O O O Hf Hf Hf O Hf O O Hf O O O O Hf O Hf O Hf O O O O O Zr O Y O O Zr O Y Zr O O Zr O Zr O O O O Zr O O", "tags": "01010000100110100100010101110100001000111101111011010101101111101001001111221122122112121211222211111221222112212122211112221221111212111222212111111111111111111111111", "positions_angstrom": [[2.121, 7.28, 5.159], [6.691, 8.375, 9.838], [10.264, 1.556, 7.894], [6.47, 4.842, 12.984], [2.691, 8.242, 7.648], [8.355, 8.876, 6.713], [4.831, 10.38, 6.043], [0.05, 10.174, 5.933], [4.321, 0.022, 12.317], [6.27, 8.581, 8.281], [0.687, 0.964, 6.67], [2.039, 8.467, 12.241], [1.289, 2.657, 9.963], [10.127, 7.461, 5.53], [1.113, 8.771, 10.906], [0.096, 8.623, 7.946], [5.405, 4.219, 6.309], [5.876, 5.448, 9.988], [1.073, 3.748, 7.499], [0.381, 2.865, 8.653], [3.674, 9.359, 5.464], [8.721, 4.383, 10.4], [3.021, 3.514, 5.636], [8.7, 2.125, 14.096], [0.8, 4.905, 5.175], [4.04, 4.157, 15.114], [8.296, 8.229, 9.994], [4.009, 1.372, 11.459], [0.868, 6.426, 5.743], [6.124, 6.966, 10.4], [1.425, 3.586, 5.923], [3.498, 0.993, 8.265], [4.831, 1.484, 5.568], [4.603, 10.494, 7.635], [2.568, 6.82, 17.926], [6.742, 6.724, 6.552], [9.913, 8.779, 6.484], [4.023, 2.496, 7.867], [3.79, 1.0, 9.884], [5.196, 2.499, 11.913], [6.332, 9.48, 13.736], [9.289, 5.876, 10.722], [6.857, 8.356, 6.795], [10.232, 8.206, 11.731], [1.82, 4.65, 11.64], [9.577, 3.71, 9.223], [4.729, 4.938, 11.053], [1.055, 6.288, 7.361], [5.188, 4.05, 12.386], [8.941, 7.376, 11.226], [1.317, 7.613, 8.251], [9.32, 0.972, 15.097], [0.813, 2.128, 5.52], [2.772, 3.216, 15.316], [2.126, 0.716, 7.413], [1.09, 10.17, 10.28], [2.716, 2.106, 12.039], [6.137, 9.443, 5.799], [0.357, 2.668, 12.613], [1.497, 7.465, 9.874], [5.384, 9.3, 12.393], [8.624, 3.476, 11.734], [4.049, 4.58, 13.497], [5.452, 5.758, 6.922], [9.433, 3.233, 13.104], [3.242, 7.932, 6.131], [4.287, 6.706, 6.315], [6.127, 9.429, 10.93], [4.372, 2.923, 6.324], [5.309, 5.519, 8.529], [1.525, 3.082, 11.54], [5.95, 6.727, 18.141], [4.351, 4.382, 20.124], [9.419, 5.741, 15.56], [2.569, 3.27, 21.82], [4.32, 4.684, 22.306], [4.264, 5.542, 18.39], [9.659, 2.815, 19.763], [4.319, 9.931, 22.319], [6.074, 5.796, 22.026], [5.989, 8.2, 19.689], [9.568, 3.266, 21.824], [0.819, 4.682, 22.306], [2.538, 8.245, 19.712], [0.869, 4.419, 20.22], [2.569, 0.544, 22.023], [9.53, 8.151, 19.731], [4.318, 8.557, 23.791], [1.316, 3.092, 16.595], [7.816, 3.309, 23.779], [4.233, 0.374, 18.251], [5.93, 4.132, 18.043], [9.57, 2.015, 23.408], [2.569, 8.518, 21.836], [4.316, 3.312, 23.777], [0.82, 9.93, 22.319], [2.551, 4.237, 18.173], [7.845, 4.349, 19.955], [0.807, 9.542, 20.142], [0.824, 5.531, 18.4], [4.876, 7.744, 12.661], [7.821, 4.682, 22.309], [0.819, 6.116, 23.837], [9.35, 9.351, 18.17], [4.32, 0.873, 23.836], [6.067, 3.272, 21.822], [6.067, 8.519, 21.836], [0.872, 1.763, 20.003], [7.743, 1.792, 20.099], [0.82, 0.872, 23.838], [0.822, 3.31, 23.777], [4.725, 0.409, 16.252], [2.57, 7.263, 23.415], [7.893, 0.757, 16.057], [7.825, 6.116, 23.84], [9.569, 0.539, 22.028], [6.072, 0.544, 22.026], [7.508, 6.622, 15.376], [0.066, 1.637, 15.962], [4.407, 9.647, 20.093], [7.745, 9.58, 20.217], [9.571, 5.794, 22.022], [9.568, 8.515, 21.834], [4.32, 6.117, 23.835], [6.063, 2.932, 19.745], [7.818, 9.929, 22.321], [6.07, 2.02, 23.406], [0.779, 7.082, 19.753], [2.495, 2.915, 19.739], [4.284, 1.834, 19.71], [9.412, 1.424, 18.312], [2.57, 2.02, 23.405], [2.728, 9.532, 18.175], [2.568, 5.796, 22.021], [4.227, 7.066, 19.874], [6.278, 1.639, 18.046], [7.842, 0.299, 18.62], [7.82, 0.871, 23.841], [9.571, 7.262, 23.415], [0.82, 8.557, 23.791], [6.071, 7.265, 23.417], [2.295, 6.81, 14.208], [7.815, 8.556, 23.793], [7.788, 7.086, 19.826], [4.863, 8.07, 15.616], [1.793, 9.027, 15.604], [2.978, 7.449, 15.882], [10.413, 3.688, 18.109], [0.73, 0.188, 18.211], [10.106, 7.312, 14.693], [9.47, 6.38, 17.867], [6.026, 9.625, 15.754], [5.43, 3.305, 15.283], [2.91, 6.381, 12.18], [6.554, 6.757, 13.68], [7.164, 4.512, 9.958], [8.143, 4.259, 16.677], [0.723, 8.666, 13.972], [6.127, 9.517, 18.03], [7.608, 5.585, 18.329], [0.787, 5.108, 16.302], [2.417, 1.695, 17.854], [9.87, 10.168, 14.37], [9.5, 4.555, 14.017], [6.882, 2.781, 16.422], [4.074, 5.424, 16.147], [7.96, 7.313, 12.507]]}, "structure_after_r2SCAN": {"cell_angstrom": [10.5, 10.5, 29.0], "elements": "O Si O O O O Si O O O Si O O O Si O O Si O Si O Si O O O Si O Si Si O Si Si O O O O Si O O O O O Si O O O O O Si Si Si Si O O O O O O O O Si O O Si Si Si O O Si O Si O O Hf O Hf Hf Hf Hf O Hf O Hf Hf O O Hf O Hf O Hf O Hf O O Hf O O O Hf O Hf O O O O O O O O O O Hf O O O O O O O O O O O Hf Hf Hf O Hf O O Hf O O O O Hf O Hf O Hf O O O O O Zr O Y O O Zr O Y Zr O O Zr O Zr O O O O Zr O O", "tags": "01010000100110100100010101110100001000111101111011010101101111101001001111221122122112121211222211111221222112212122211112221221111212111222212111111111111111111111111", "positions_angstrom": [[2.121, 7.28, 5.159], [6.73, 8.286, 9.808], [10.264, 1.556, 7.894], [6.526, 4.669, 12.838], [2.691, 8.242, 7.648], [8.355, 8.876, 6.713], [4.831, 10.38, 6.043], [0.05, 10.174, 5.933], [4.297, -0.121, 12.274], [6.27, 8.581, 8.281], [0.687, 0.964, 6.67], [2.073, 8.261, 12.205], [1.309, 2.587, 9.933], [10.127, 7.461, 5.53], [1.113, 8.635, 10.905], [0.096, 8.623, 7.946], [5.405, 4.219, 6.309], [5.905, 5.36, 9.954], [1.073, 3.748, 7.499], [0.381, 2.865, 8.653], [3.674, 9.359, 5.464], [8.675, 4.248, 10.378], [3.021, 3.514, 5.636], [8.681, 1.777, 13.939], [0.8, 4.905, 5.175], [4.126, 3.829, 14.915], [8.33, 8.135, 10.026], [4.014, 1.242, 11.431], [0.868, 6.426, 5.743], [6.227, 6.852, 10.39], [1.425, 3.586, 5.923], [3.498, 0.993, 8.265], [4.831, 1.484, 5.568], [4.603, 10.494, 7.635], [2.638, 6.287, 17.686], [6.742, 6.724, 6.552], [9.913, 8.779, 6.484], [4.023, 2.496, 7.867], [3.762, 0.926, 9.868], [5.245, 2.339, 11.809], [6.377, 9.39, 13.583], [9.178, 5.721, 10.839], [6.857, 8.356, 6.795], [10.254, 8.009, 11.735], [1.745, 4.507, 11.696], [9.598, 3.725, 9.188], [4.733, 4.816, 10.972], [1.055, 6.288, 7.361], [5.237, 3.888, 12.257], [8.892, 7.252, 11.285], [1.317, 7.613, 8.251], [9.358, 0.574, 14.842], [0.813, 2.128, 5.52], [2.906, 2.823, 15.086], [2.126, 0.716, 7.413], [1.104, 10.056, 10.354], [2.76, 2.023, 12.034], [6.137, 9.443, 5.799], [0.346, 2.378, 12.516], [1.492, 7.366, 9.851], [5.368, 9.152, 12.303], [8.584, 3.16, 11.575], [4.098, 4.406, 13.363], [5.452, 5.758, 6.922], [9.393, 2.903, 12.936], [3.242, 7.932, 6.131], [4.287, 6.706, 6.315], [6.105, 9.334, 10.858], [4.372, 2.923, 6.324], [5.309, 5.519, 8.529], [1.528, 2.93, 11.52], [6.043, 6.228, 17.869], [4.501, 3.836, 19.822], [9.506, 5.342, 15.383], [2.715, 2.706, 21.497], [4.466, 4.12, 21.983], [4.372, 5.024, 18.126], [9.889, 2.164, 19.474], [4.465, 9.367, 21.996], [6.22, 5.232, 21.703], [6.113, 7.684, 19.385], [9.714, 2.702, 21.501], [0.965, 4.118, 21.983], [2.646, 7.689, 19.414], [1.026, 3.861, 19.913], [2.715, -0.02, 21.7], [9.66, 7.595, 19.374], [4.464, 7.993, 23.468], [1.432, 2.58, 16.327], [7.961, 2.745, 23.456], [4.382, -0.131, 17.994], [6.027, 3.629, 17.722], [9.716, 1.451, 23.085], [2.715, 7.954, 21.513], [4.462, 2.748, 23.454], [0.966, 9.366, 21.996], [2.683, 3.678, 17.867], [7.901, 3.839, 19.672], [0.975, 8.986, 19.683], [0.943, 4.974, 18.142], [4.884, 7.601, 12.568], [7.967, 4.118, 21.986], [0.965, 5.552, 23.514], [9.43, 8.718, 17.766], [4.466, 0.309, 23.513], [6.212, 2.708, 21.499], [6.213, 7.955, 21.513], [1.069, 1.221, 19.856], [7.927, 1.265, 19.746], [0.966, 0.308, 23.515], [0.968, 2.746, 23.454], [4.806, -0.008, 15.994], [2.716, 6.699, 23.092], [8.0, 0.31, 15.852], [7.971, 5.552, 23.516], [9.715, -0.025, 21.705], [6.218, -0.02, 21.702], [7.594, 6.227, 15.31], [0.164, 1.156, 15.651], [4.52, 9.12, 19.81], [7.917, 9.052, 19.886], [9.717, 5.23, 21.698], [9.714, 7.951, 21.512], [4.465, 5.553, 23.512], [6.226, 2.416, 19.431], [7.964, 9.365, 21.998], [6.216, 1.456, 23.084], [0.9, 6.505, 19.516], [2.63, 2.337, 19.441], [4.44, 1.305, 19.43], [9.725, 0.726, 18.066], [2.716, 1.456, 23.082], [3.059, 8.835, 17.756], [2.714, 5.232, 21.698], [4.348, 6.532, 19.602], [6.426, 1.141, 17.745], [8.032, -0.214, 18.294], [7.966, 0.307, 23.518], [9.717, 6.698, 23.092], [0.966, 7.993, 23.468], [6.217, 6.701, 23.094], [2.408, 6.673, 14.187], [7.961, 7.992, 23.47], [7.894, 6.566, 19.542], [5.087, 7.655, 15.32], [1.672, 8.736, 15.653], [3.157, 7.262, 15.835], [10.556, 3.098, 17.837], [0.913, -0.59, 17.516], [10.18, 6.91, 14.518], [9.601, 5.862, 17.666], [6.203, 9.307, 15.546], [5.524, 2.975, 14.988], [2.954, 6.192, 12.098], [6.518, 6.513, 13.691], [7.136, 4.356, 9.89], [8.266, 3.769, 16.439], [0.767, 8.317, 13.876], [6.25, 9.038, 17.759], [7.696, 5.085, 18.068], [0.84, 4.566, 16.048], [2.513, 1.079, 17.584], [9.835, 9.76, 14.105], [9.438, 4.231, 13.813], [6.952, 2.369, 16.128], [4.179, 5.076, 15.956], [7.914, 7.245, 12.57]]}, "run_times": ["melt and quench of 2 cells with the learned potential PET-MAD, 64 runs (167 atoms): 2,131 to 6,857 s each on 4 vCPUs (AMD EPYC, Intel Xeon).", "r²SCAN relaxation, 127 runs (167 atoms): 118 to 1,053 s each on 16 vCPUs (AMD EPYC, Intel Xeon).", "HSE06 single point, 4 runs (167 atoms): 379 to 1,100 s each on 16 vCPUs (AMD EPYC)."]}